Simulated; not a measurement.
{"property": "hyperfine couplings of a paramagnetic defect, as ESR and ENDOR would see them", "host": "monoclinic ZrO₂", "formula": "ZrO2", "defect": "Hf on a site of Zr next to an interstitial O", "symbol": "Hf_Zr–O_i", "charge": 1, "spin_S": "1/2", "method": "Every coupling is calculated by DFT, and not measured, in the plane-wave PAW program VASP 6.6.1 (a patched build), with the tensors as in Szász, Hornos, Marsman and Gali (Phys. Rev. B 88, 075202). Each is under its method's name: the screened hybrid HSE06; DD-PBE0, an unscreened hybrid with a share of 1/ε∞ = 0.206 of exact exchange (with ε∞ from r²SCAN in our DFT code); the meta-GGA r²SCAN; or the GGA PBEsol. With less exact exchange a trapped carrier tends to spread further. The cell has 144 sites, on r²SCAN's lattice from our DFT code, with the Γ point alone, a cutoff of 400 eV and the PAW files Hf_sv, O and Zr_sv_GW. The starting structure and the spin came from an earlier search over sites, shapes and spins, in r²SCAN and HSE06 in our DFT code. HSE06 relaxed it at that spin, aiming at forces under 0.05 eV/Å. Each method was then made self-consistent at that one structure and spin, from HSE06's orbitals. The contact term includes VASP's perturbative term for the core's polarisation at O, which VASP finds with a GGA's potential in every method. It leaves out the frozen core's polarisation at Hf and Zr. No quadrupole coupling is given for Hf, as the field gradient there depends too much on the PAW file or on spin–orbit coupling. The calculation is scalar-relativistic, with no spin–orbit coupling, and so has no g shift and no orbital term. It has no vibrations either. Nuclear spins, moments and abundances are from EasySpin's table, after Stone (IAEA INDC(NDS)-0658 and 0650).", "lab_check": "For nuclei other than transition-metal guests' own, the method passed its check against 73 measured couplings of 45 centres: HSE06's median error in a coupling's size was 7%, with 65 within 30%. DD-PBE0's was 7%, r²SCAN's 10% and PBEsol's 19%. HSE06's median error in 16 measured quadrupole couplings' sizes was 8%, and 58 of 71 centres had the point group of their source's model. Signs weren't checked, and many of the measured values were read from abstracts or from others' tables. Another 8 measured centres have no finished calculation.", "known_error": "In tests in HSE06 on a few centres, the largest coupling of the atom with the most spin changed by up to 7% in a cell twice as large (5 centres, in SiC, AlN, Si₃N₄ and HfO₂), by up to 3% with a higher cutoff and finer grids (9 centres), and by under 1% when relaxed further (10). In the first two of those tests, weaker couplings changed by up to 11% and 6%. All of those were at the Γ point. For five more centres in smaller cells of InGaZnO₄, In₂O₃ and ZnO, three of them at a mean-value point, the higher cutoff and finer grids changed none by over 4%. In narrower gaps the spin reaches further, and the errors are larger: for Se⁺ in Si, in PBEsol, 512 sites on a mesh changed the nearest Si's coupling by about 20%, and a weaker one by over a factor of two. Each PAW file was tested on a few small radicals or free ions, against all-electron X2C in PySCF in the same functional, with the coupling's operator by our own code. Each isotope below has VASP's error in a for the worst test with s-like spin, and for the worst with pure p or d spin, whose a comes from polarisation alone, where there was such a test. Those errors are percentages of the all-electron HSE06 value, and a positive one lies on the side away from zero. With p or d spin, much of r²SCAN's and PBEsol's difference from HSE06 in a is this error in the core's treatment, so b and the atoms' spins compare the functionals more fairly. The field gradients weren't tested in that way. Quadrupole couplings of B, Zn, Ga, Ge and In may be somewhat off. Searching 61 defects again, with three times the random moves, found a lower state at 7 of their 183 stable charges (4%).", "definitions": "Couplings are for H = S·A·I, with the state's whole spin S, and include the sign of the isotope's magnetic moment. The isotropic part a is the contact term. The axial part b is half of the dipolar principal value of largest size, so an axial tensor has a + 2b along its axis and a − b across it. At g = 2, 28.0 MHz splits a line by 1 mT. Vzz is the electric field gradient's principal value of largest size, and η is |Vxx − Vyy|/|Vzz|. In the methods other than HSE06, b and Vzz are from the principal values whose axes lie nearest to HSE06's. An atom's spin is the net spin, in electrons, of all the space that is nearer to it than to any other atom, so a vacancy's is shared among its neighbours. The parts by angular momentum are those within its PAW sphere, which misses much of a diffuse orbital and can take in some of a neighbour's. Places are in Å from the defect's middle. They and the axes are in the Cartesian frame of the primitive cell below. A small v is a vacancy.", "notes": ["In the search this charge was never the lowest, at any Fermi level in the gap, so it would be seen only out of equilibrium, as after light or irradiation.", "A small a of Zr is rough, and wasn't used in finding the point group. The couplings were calculated with VASP's fine grid doubled. "], "structure_in_HSE06": {"in_words": "One O lies between the sites, with 1 O at 1.37 Å, 2 Zr at 2.19 to 2.58 Å and 1 Hf at 2.81 Å. One Hf lies on a 7-fold site of Zr, with 8 O at 2.04 to 2.81 Å. Those two atoms are 2.81 Å apart.", "atoms_as_element_x_y_z_spin": ["O -0.60 1.02 -0.75 0.56", "Hf 0.60 -1.02 0.75 0.00", "O -0.33 -0.22 -1.26 0.16", "O 1.24 -2.44 2.08 0.00", "O -0.67 0.41 1.49 0.09", "O -1.14 -2.07 0.31 0.01", "O 2.02 0.19 -0.33 0.00", "Zr 1.12 1.38 -2.05 -0.01", "O 1.63 -2.47 -0.55 0.00", "O 1.70 0.08 2.31 0.00", "O -0.62 2.52 -2.41 0.18", "O -1.15 3.19 0.36 0.00", "Zr -2.32 1.64 1.08 0.00", "O -3.07 0.12 -0.30 0.00", "O 1.73 2.78 -0.58 0.00"]}, "spin_on_all_atoms_by_element": {"HSE06": {"Hf": 0.0, "O": 1.03, "Zr": -0.03}, "DD-PBE0": {"Hf": 0.0, "O": 1.03, "Zr": -0.02}, "r²SCAN": {"Hf": 0.0, "O": 1.02, "Zr": -0.02}, "PBEsol": {"Hf": 0.0, "O": 1.01, "Zr": -0.01}}, "isotopes": {"¹⁷O": {"I": "5/2", "γ/2π_MHz/T": -5.774, "Q_barn": -0.0256, "natural_abundance_percent": 0.038, "tests_on_radicals": {"with s-like spin": {"all_electron_a_in_HSE06_MHz": -275, "VASP's_error_percent": {"HSE06": 3, "r²SCAN": 15, "PBEsol": 6}}, "with pure p spin": {"all_electron_a_in_HSE06_MHz": -58.8, "VASP's_error_percent": {"HSE06": 5, "r²SCAN": 69, "PBEsol": 19}}, "VASP's_error_in_b_in_HSE06_percent": 2}}, "¹⁷⁷Hf": {"I": "7/2", "γ/2π_MHz/T": 1.728, "Q_barn": 3.37, "natural_abundance_percent": 18.6, "tests_on_radicals": {"with pure d spin": "none", "with s-like spin": {"all_electron_a_in_HSE06_MHz": 511, "VASP's_error_percent": {"HSE06": 10, "r²SCAN": 10, "PBEsol": 12}}, "VASP's_error_in_b_in_HSE06_percent": -7}}, "⁹¹Zr": {"I": "5/2", "γ/2π_MHz/T": -3.975, "Q_barn": -0.176, "natural_abundance_percent": 11.22, "tests_on_radicals": {"with pure d spin": {"all_electron_a_in_HSE06_MHz": 241, "VASP's_error_percent": {"HSE06": 16, "r²SCAN": 58}}, "with s-like spin": {"all_electron_a_in_HSE06_MHz": -255, "VASP's_error_percent": {"HSE06": -12, "r²SCAN": -9, "PBEsol": -10}}, "VASP's_error_in_b_in_HSE06_percent": 0}}}, "about_the_shells": "No symmetry was imposed on the runs. The approximate point group has those of the crystal's operations that keep the nearby atoms within 0.07 Å (0.2 Å in a flexible network, if its bonds match), and the main spins and their couplings within 15%, in HSE06 or on a mesh if one was run. Spins and tensors are averaged over it, since the supercell and its k-point often have less symmetry than the defect. Where they split like nuclei by more than that, the group found is too low. A shell is the nuclei of one element that lie about as far from the defect's middle and whose principal values match within about 5% of the largest, by symmetry or by chance. Its values are their mean, and its place, neighbours and axis are those of one of them. Only the defect's own atoms, those with the most spin and the most strongly coupled are given, and none that lies nearly as close to the defect's image in the next cell. The values are for one frozen structure, whose spin can be gathered on fewer atoms than ESR finds. A real centre that hops or tunnels between like distortions shows their average, and one on another of the host's sites may differ.", "approximate_point_group": "C1", "shells": [{"nucleus": "¹⁷O", "count": 1, "role": "the defect's own and the one with the most spin in HSE06", "place_Å": "-0.60 1.02 -0.75", "neighbours": "1 O at 1.37 Å, 2 Zr at 2.19 to 2.58 Å and 1 Hf at 2.81 Å", "spin_on_each_atom": {"HSE06": 0.56, "DD-PBE0": 0.543, "r²SCAN": 0.503, "PBEsol": 0.457}, "spin_in_its_sphere_in_HSE06": {"s": 0.009, "p": 0.508}, "isotropic_a_MHz": {"HSE06": -45.2, "DD-PBE0": -39.5, "r²SCAN": -68.2, "PBEsol": -20.9}, "core's_part_of_a_in_HSE06_MHz": 89.2, "axial_b_MHz": {"HSE06": -103, "DD-PBE0": -101, "r²SCAN": -93.8, "PBEsol": -82.9}, "principal_values_in_HSE06_MHz": [-252, 59.2, 57.3], "axis_of_b_in_HSE06": "0.25 -0.33 0.91", "quadrupole_coupling_eQVzz/h_MHz": {"HSE06": 14.6, "DD-PBE0": 14.3, "r²SCAN": 13.6, "PBEsol": 12.4}, "η_in_HSE06": 0.93}, {"nucleus": "¹⁷⁷Hf", "count": 1, "role": "the defect's own", "place_Å": "0.60 -1.02 0.75", "from_the_nearest_atom_with_the_most_spin_Å": 2.81, "neighbours": "8 O at 2.04 to 2.81 Å", "spin_on_each_atom": {"HSE06": -0.002, "DD-PBE0": -0.002, "r²SCAN": -0.001, "PBEsol": 0.002}, "spin_in_its_sphere_in_HSE06": {"p": 0.001, "d": -0.004}, "isotropic_a_MHz": {"HSE06": 5.07, "DD-PBE0": 5.4, "r²SCAN": 5.81, "PBEsol": 6.62}, "axial_b_MHz": {"HSE06": 1.99, "DD-PBE0": 2.09, "r²SCAN": 2.19, "PBEsol": 2.64}, "principal_values_in_HSE06_MHz": [9.05, 3.5, 2.67], "axis_of_b_in_HSE06": "0.36 -0.47 0.80"}, {"nucleus": "¹⁷O", "count": 1, "place_Å": "-0.62 2.52 -2.41", "from_the_nearest_atom_with_the_most_spin_Å": 2.23, "neighbours": "3 Zr at 2.07 to 2.15 Å and 1 O at 2.23 Å", "spin_on_each_atom": {"HSE06": 0.177, "DD-PBE0": 0.181, "r²SCAN": 0.192, "PBEsol": 0.191}, "spin_in_its_sphere_in_HSE06": {"s": 0.005, "p": 0.156}, "isotropic_a_MHz": {"HSE06": -30.3, "DD-PBE0": -28.1, "r²SCAN": -37.0, "PBEsol": -20.0}, "core's_part_of_a_in_HSE06_MHz": 25.8, "axial_b_MHz": {"HSE06": -30.1, "DD-PBE0": -30.5, "r²SCAN": -31.8, "PBEsol": -30.1}, "principal_values_in_HSE06_MHz": [-90.5, -0.34, -0.06], "axis_of_b_in_HSE06": "0.21 0.70 -0.68", "quadrupole_coupling_eQVzz/h_MHz": {"HSE06": -1.9, "DD-PBE0": -1.98, "r²SCAN": -2.17, "PBEsol": -2.14}, "η_in_HSE06": 0.49}, {"nucleus": "¹⁷O", "count": 1, "place_Å": "-0.33 -0.22 -1.26", "from_the_nearest_atom_with_the_most_spin_Å": 1.37, "neighbours": "1 O at 1.37 Å, 2 Zr at 2.19 to 2.30 Å and 1 Hf at 2.36 Å", "spin_on_each_atom": {"HSE06": 0.163, "DD-PBE0": 0.164, "r²SCAN": 0.162, "PBEsol": 0.163}, "spin_in_its_sphere_in_HSE06": {"s": 0.003, "p": 0.135}, "isotropic_a_MHz": {"HSE06": -19.6, "DD-PBE0": -17.5, "r²SCAN": -25.6, "PBEsol": -9.62}, "core's_part_of_a_in_HSE06_MHz": 24.6, "axial_b_MHz": {"HSE06": -33.0, "DD-PBE0": -32.7, "r²SCAN": -31.5, "PBEsol": -29.9}, "principal_values_in_HSE06_MHz": [-85.6, 16.3, 10.5], "axis_of_b_in_HSE06": "0.24 -0.37 0.90", "quadrupole_coupling_eQVzz/h_MHz": {"HSE06": -15.6, "DD-PBE0": -15.4, "r²SCAN": -15.3, "PBEsol": -14.3}, "η_in_HSE06": 0.29}, {"nucleus": "¹⁷O", "count": 1, "place_Å": "-0.67 0.41 1.49", "from_the_nearest_atom_with_the_most_spin_Å": 2.32, "neighbours": "1 Hf at 2.05 Å, 2 Zr at 2.09 to 2.15 Å and 1 O at 2.32 Å", "spin_on_each_atom": {"HSE06": 0.092, "DD-PBE0": 0.094, "r²SCAN": 0.105, "PBEsol": 0.108}, "spin_in_its_sphere_in_HSE06": {"s": 0.003, "p": 0.082}, "isotropic_a_MHz": {"HSE06": -20.8, "DD-PBE0": -19.6, "r²SCAN": -24.5, "PBEsol": -15.6}, "core's_part_of_a_in_HSE06_MHz": 13.5, "axial_b_MHz": {"HSE06": -16.0, "DD-PBE0": -16.3, "r²SCAN": -17.8, "PBEsol": -17.3}, "principal_values_in_HSE06_MHz": [-52.8, -4.9, -4.51], "axis_of_b_in_HSE06": "-0.22 -0.34 0.91", "quadrupole_coupling_eQVzz/h_MHz": {"HSE06": 1.1, "DD-PBE0": 1.09, "r²SCAN": 1.12, "PBEsol": 1.1}, "η_in_HSE06": 0.18}, {"nucleus": "⁹¹Zr", "count": 1, "place_Å": "1.12 1.38 -2.05", "from_the_nearest_atom_with_the_most_spin_Å": 2.19, "neighbours": "8 O at 2.10 to 2.30 Å", "spin_on_each_atom": {"HSE06": -0.014, "DD-PBE0": -0.013, "r²SCAN": -0.013, "PBEsol": -0.01}, "spin_in_its_sphere_in_HSE06": {"s": -0.002, "p": -0.001, "d": -0.01}, "isotropic_a_MHz": {"HSE06": 9.66, "DD-PBE0": 8.65, "r²SCAN": 8.44, "PBEsol": 6.9}, "axial_b_MHz": {"HSE06": -0.29, "DD-PBE0": -0.27, "r²SCAN": -0.29, "PBEsol": -0.21}, "principal_values_in_HSE06_MHz": [10.2, 9.73, 9.08], "axis_of_b_in_HSE06": "0.45 0.09 0.89", "quadrupole_coupling_eQVzz/h_MHz": {"HSE06": 33.5, "DD-PBE0": 33.5, "r²SCAN": 32.9, "PBEsol": 33.8}, "η_in_HSE06": 0.92}, {"nucleus": "⁹¹Zr", "count": 1, "place_Å": "-1.92 3.87 -1.53", "from_the_nearest_atom_with_the_most_spin_Å": 3.23, "neighbours": "7 O at 2.07 to 2.27 Å", "spin_on_each_atom": {"HSE06": -0.003, "DD-PBE0": -0.002, "r²SCAN": -0.002, "PBEsol": 0.001}, "spin_in_its_sphere_in_HSE06": {"s": -0.001, "d": -0.002}, "isotropic_a_MHz": {"HSE06": 3.12, "DD-PBE0": 3.57, "r²SCAN": 3.25, "PBEsol": 3.31}, "axial_b_MHz": {"HSE06": -0.36, "DD-PBE0": -0.39, "r²SCAN": -0.45, "PBEsol": -0.56}, "principal_values_in_HSE06_MHz": [3.53, 3.43, 2.41], "axis_of_b_in_HSE06": "-0.24 -0.60 0.76", "quadrupole_coupling_eQVzz/h_MHz": {"HSE06": -14.7, "DD-PBE0": -14.7, "r²SCAN": -14.4, "PBEsol": -14.6}, "η_in_HSE06": 0.56}, {"nucleus": "⁹¹Zr", "count": 1, "place_Å": "-2.32 1.64 1.08", "from_the_nearest_atom_with_the_most_spin_Å": 2.58, "neighbours": "8 O at 2.07 to 2.58 Å", "spin_on_each_atom": {"HSE06": -0.004, "DD-PBE0": -0.004, "r²SCAN": -0.004, "PBEsol": -0.003}, "spin_in_its_sphere_in_HSE06": {"s": -0.001, "d": -0.003}, "isotropic_a_MHz": {"HSE06": 3.31, "DD-PBE0": 3.08, "r²SCAN": 2.95, "PBEsol": 2.43}, "axial_b_MHz": {"HSE06": 0.1, "DD-PBE0": 0.09, "r²SCAN": 0.12, "PBEsol": 0.06}, "principal_values_in_HSE06_MHz": [3.5, 3.29, 3.13], "quadrupole_coupling_eQVzz/h_MHz": {"HSE06": -26.9, "DD-PBE0": -26.7, "r²SCAN": -26.3, "PBEsol": -25.5}, "η_in_HSE06": 0.14}], "agreement_between_methods": {"about": "Each is against HSE06. The overlap is 1 − Σ|s − s′|/Σ(|s| + |s′|) over all atoms, and is 1 where their spins are the same. The counts and the mean are over the shells above that have a principal value of 5 MHz or more in HSE06, and the mean is of the changes' sizes, in the principal value whose axis lies nearest to that of HSE06's largest. DD-PBE0 has nearly HSE06's share of exact exchange in this host, so their agreement is little test.", "DD-PBE0": {"overlap_of_the_atoms'_spins": 0.98, "shells_with_the_same_sign_of_a": "6 of 6", "same_strongest_shell": true, "mean_change_in_the_largest_principal_value_percent": 4}, "r²SCAN": {"overlap_of_the_atoms'_spins": 0.94, "shells_with_the_same_sign_of_a": "6 of 6", "same_strongest_shell": true, "mean_change_in_the_largest_principal_value_percent": 9}, "PBEsol": {"overlap_of_the_atoms'_spins": 0.9, "shells_with_the_same_sign_of_a": "6 of 6", "same_strongest_shell": true, "mean_change_in_the_largest_principal_value_percent": 20}}, "host_crystal": {"space_group": "P2_1/c", "primitive_cell_Å": ["5.1534 0.0000 -0.0098", "0.0000 5.2249 0.0000", "-0.8617 0.0000 5.2606"], "supercell_matrix": [[-1, -2, -1], [1, -2, 1], [-2, 1, 1]], "nearest_image_Å": 12.5}, "run_times": ["a rough start in PBEsol or PBEsol+U, an HSE06 relaxation, and the couplings in HSE06 and then in the three other methods, in VASP (145 atoms): 13,576 s on 16 vCPUs (AMD EPYC)."]}